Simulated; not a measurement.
{"property": "hyperfine couplings of a paramagnetic defect, as ESR and ENDOR would see them", "host": "anatase TiO₂", "formula": "TiO2", "defect": "a vacancy of Ti", "symbol": "v_Ti", "charge": -1, "spin_S": "1/2", "method": "Every coupling is calculated by DFT, and not measured, in the plane-wave PAW program VASP 6.6.1 (a patched build), with the tensors as in Szász, Hornos, Marsman and Gali (Phys. Rev. B 88, 075202). Each is under its method's name: the screened hybrid HSE06; DD-PBE0, an unscreened hybrid with a share of 1/ε∞ = 0.166 of exact exchange (with ε∞ from r²SCAN in our DFT code); the meta-GGA r²SCAN; or the GGA PBEsol. With less exact exchange a trapped carrier tends to spread further. The cell has 162 sites, on r²SCAN's lattice from our DFT code, with the Γ point alone, a cutoff of 400 eV and the PAW files O and Ti_sv. The starting structure and the spin came from an earlier search over sites, shapes and spins, in r²SCAN and HSE06 in our DFT code. HSE06 relaxed it at that spin, aiming at forces under 0.05 eV/Å. Each method was then made self-consistent at that one structure and spin, from HSE06's orbitals. The contact term includes VASP's perturbative term for the core's polarisation at O and Ti, which VASP finds with a GGA's potential in every method. The calculation is scalar-relativistic, with no spin–orbit coupling, and so has no g shift and no orbital term. It has no vibrations either. Nuclear spins, moments and abundances are from EasySpin's table, after Stone (IAEA INDC(NDS)-0658 and 0650).", "lab_check": "For nuclei other than transition-metal guests' own, the method passed its check against 73 measured couplings of 45 centres: HSE06's median error in a coupling's size was 7%, with 65 within 30%. DD-PBE0's was 7%, r²SCAN's 10% and PBEsol's 19%. HSE06's median error in 16 measured quadrupole couplings' sizes was 8%, and 58 of 71 centres had the point group of their source's model. Signs weren't checked, and many of the measured values were read from abstracts or from others' tables. Another 8 measured centres have no finished calculation.", "known_error": "In tests in HSE06 on a few centres, the largest coupling of the atom with the most spin changed by up to 7% in a cell twice as large (5 centres, in SiC, AlN, Si₃N₄ and HfO₂), by up to 3% with a higher cutoff and finer grids (9 centres), and by under 1% when relaxed further (10). In the first two of those tests, weaker couplings changed by up to 11% and 6%. All of those were at the Γ point. For five more centres in smaller cells of InGaZnO₄, In₂O₃ and ZnO, three of them at a mean-value point, the higher cutoff and finer grids changed none by over 4%. In narrower gaps the spin reaches further, and the errors are larger: for Se⁺ in Si, in PBEsol, 512 sites on a mesh changed the nearest Si's coupling by about 20%, and a weaker one by over a factor of two. Each PAW file was tested on a few small radicals or free ions, against all-electron X2C in PySCF in the same functional, with the coupling's operator by our own code. Each isotope below has VASP's error in a for the worst test with s-like spin, and for the worst with pure p or d spin, whose a comes from polarisation alone, where there was such a test. Those errors are percentages of the all-electron HSE06 value, and a positive one lies on the side away from zero. With p or d spin, much of r²SCAN's and PBEsol's difference from HSE06 in a is this error in the core's treatment, so b and the atoms' spins compare the functionals more fairly. The field gradients weren't tested in that way. Quadrupole couplings of B, Zn, Ga, Ge and In may be somewhat off. Searching 61 defects again, with three times the random moves, found a lower state at 7 of their 183 stable charges (4%).", "definitions": "Couplings are for H = S·A·I, with the state's whole spin S, and include the sign of the isotope's magnetic moment. The isotropic part a is the contact term. The axial part b is half of the dipolar principal value of largest size, so an axial tensor has a + 2b along its axis and a − b across it. At g = 2, 28.0 MHz splits a line by 1 mT. Vzz is the electric field gradient's principal value of largest size, and η is |Vxx − Vyy|/|Vzz|. In the methods other than HSE06, b and Vzz are from the principal values whose axes lie nearest to HSE06's. An atom's spin is the net spin, in electrons, of all the space that is nearer to it than to any other atom, so a vacancy's is shared among its neighbours. The parts by angular momentum are those within its PAW sphere, which misses much of a diffuse orbital and can take in some of a neighbour's. Places are in Å from the defect's middle. They and the axes are in the Cartesian frame of the primitive cell below. A small v is a vacancy.", "notes": ["In the search this charge was never the lowest, at any Fermi level in the gap, so it would be seen only out of equilibrium, as after light or irradiation.", "The search left doubts about this state, such as whether the rearranged host holds its carrier as much as the defect does, or whether it's the lowest."], "structure_in_HSE06": {"in_words": "One O lies between the sites, with 1 O at 1.31 Å and 1 Ti at 2.04 Å. A 6-fold site of Ti is empty, 1.32 Å from the O. A 3-fold site of O is empty, 1.24 Å from the O. The two empty sites are 1.93 Å apart. A host's atom between the sites, with an empty site beside it, has sometimes just swung aside, with its bonds whole.", "atoms_as_element_x_y_z_spin": ["O 0.00 0.09 0.56 0.57", "O 0.00 0.77 1.68 0.42", "O -1.98 0.88 -0.96 0.01", "Ti 0.01 -1.18 2.16 -0.02", "O 1.99 0.86 -0.95 0.01", "O 0.00 2.92 0.03 0.00", "Ti 0.00 -3.17 -0.58 0.00", "O 0.00 0.88 -2.78 0.00", "O 0.00 -2.85 1.32 0.00"]}, "spin_on_all_atoms_by_element": {"HSE06": {"O": 1.02, "Ti": -0.02}, "DD-PBE0": {"O": 1.02, "Ti": -0.02}, "r²SCAN": {"O": 1.02, "Ti": -0.02}, "PBEsol": {"O": 1.01, "Ti": -0.01}}, "isotopes": {"¹⁷O": {"I": "5/2", "γ/2π_MHz/T": -5.774, "Q_barn": -0.0256, "natural_abundance_percent": 0.038, "tests_on_radicals": {"with s-like spin": {"all_electron_a_in_HSE06_MHz": -275, "VASP's_error_percent": {"HSE06": 3, "r²SCAN": 15, "PBEsol": 6}}, "with pure p spin": {"all_electron_a_in_HSE06_MHz": -58.8, "VASP's_error_percent": {"HSE06": 5, "r²SCAN": 69, "PBEsol": 19}}, "VASP's_error_in_b_in_HSE06_percent": 2}}, "⁴⁷Ti": {"I": "5/2", "γ/2π_MHz/T": -2.404, "Q_barn": 0.302, "natural_abundance_percent": 7.44, "tests_on_radicals": {"with pure d spin": {"all_electron_a_in_HSE06_MHz": 54.8, "VASP's_error_percent": {"HSE06": 21, "r²SCAN": -7}}, "with s-like spin": {"all_electron_a_in_HSE06_MHz": -40.1, "VASP's_error_percent": {"HSE06": -18, "r²SCAN": 28, "PBEsol": -20}}, "VASP's_error_in_b_in_HSE06_percent": 6}}}, "about_the_shells": "No symmetry was imposed on the runs. The approximate point group has those of the crystal's operations that keep the nearby atoms within 0.07 Å (0.2 Å in a flexible network, if its bonds match), and the main spins and their couplings within 15%, in HSE06 or on a mesh if one was run. Spins and tensors are averaged over it, since the supercell and its k-point often have less symmetry than the defect. Where they split like nuclei by more than that, the group found is too low. A shell is the nuclei of one element that lie about as far from the defect's middle and whose principal values match within about 5% of the largest, by symmetry or by chance. Its values are their mean, and its place, neighbours and axis are those of one of them. Only the defect's own atoms, those with the most spin and the most strongly coupled are given, and none that lies nearly as close to the defect's image in the next cell. The values are for one frozen structure, whose spin can be gathered on fewer atoms than ESR finds. A real centre that hops or tunnels between like distortions shows their average, and one on another of the host's sites may differ.", "approximate_point_group": "Cs", "shells": [{"nucleus": "¹⁷O", "count": 1, "role": "the defect's own and the one with the most spin in HSE06", "place_Å": "0.00 0.09 0.56", "neighbours": "1 O at 1.31 Å and 1 Ti at 2.04 Å", "spin_on_each_atom": {"HSE06": 0.569, "DD-PBE0": 0.554, "r²SCAN": 0.551, "PBEsol": 0.519}, "spin_in_its_sphere_in_HSE06": {"s": 0.009, "p": 0.479}, "isotropic_a_MHz": {"HSE06": -43.0, "DD-PBE0": -33.1, "r²SCAN": -68.0, "PBEsol": -16.1}, "core's_part_of_a_in_HSE06_MHz": 84.3, "axial_b_MHz": {"HSE06": -99.3, "DD-PBE0": -96.5, "r²SCAN": -96.5, "PBEsol": -87.8}, "principal_values_in_HSE06_MHz": [-242, 60.7, 51.9], "axis_of_b_in_HSE06": "1.00 0.00 0.00", "quadrupole_coupling_eQVzz/h_MHz": {"HSE06": 13.4, "DD-PBE0": 13.1, "r²SCAN": 13.1, "PBEsol": 12.2}, "η_in_HSE06": 0.99}, {"nucleus": "¹⁷O", "count": 1, "place_Å": "0.00 0.77 1.68", "from_the_nearest_atom_with_the_most_spin_Å": 1.31, "neighbours": "1 O at 1.31 Å and 2 Ti at 2.01 to 2.23 Å", "spin_on_each_atom": {"HSE06": 0.42, "DD-PBE0": 0.423, "r²SCAN": 0.42, "PBEsol": 0.419}, "spin_in_its_sphere_in_HSE06": {"s": 0.007, "p": 0.352}, "isotropic_a_MHz": {"HSE06": -41.1, "DD-PBE0": -32.8, "r²SCAN": -58.6, "PBEsol": -18.0}, "core's_part_of_a_in_HSE06_MHz": 63.2, "axial_b_MHz": {"HSE06": -75.6, "DD-PBE0": -75.3, "r²SCAN": -75.0, "PBEsol": -72.1}, "principal_values_in_HSE06_MHz": [-192, 38.0, 31.1], "axis_of_b_in_HSE06": "1.00 0.00 0.00", "quadrupole_coupling_eQVzz/h_MHz": {"HSE06": -12.9, "DD-PBE0": -12.7, "r²SCAN": -12.9, "PBEsol": -12.2}, "η_in_HSE06": 0.55}, {"nucleus": "¹⁷O", "count": 2, "place_Å": "-1.98 0.88 -0.96", "from_the_nearest_atom_with_the_most_spin_Å": 2.62, "neighbours": "2 Ti at 1.79 to 1.82 Å", "spin_on_each_atom": {"HSE06": 0.007, "DD-PBE0": 0.008, "r²SCAN": 0.01, "PBEsol": 0.012}, "spin_in_its_sphere_in_HSE06": {"s": 0.001, "p": 0.006}, "isotropic_a_MHz": {"HSE06": -5.08, "DD-PBE0": -5.29, "r²SCAN": -6.61, "PBEsol": -6.06}, "core's_part_of_a_in_HSE06_MHz": 0.85, "axial_b_MHz": {"HSE06": -1.43, "DD-PBE0": -1.54, "r²SCAN": -1.88, "PBEsol": -2.07}, "principal_values_in_HSE06_MHz": [-7.95, -3.71, -3.58], "axis_of_b_in_HSE06": "0.67 -0.40 0.63", "quadrupole_coupling_eQVzz/h_MHz": {"HSE06": -0.76, "DD-PBE0": -0.85, "r²SCAN": -0.92, "PBEsol": -1.07}, "η_in_HSE06": 0.53}, {"nucleus": "⁴⁷Ti", "count": 1, "place_Å": "0.01 -1.18 2.16", "from_the_nearest_atom_with_the_most_spin_Å": 2.04, "neighbours": "6 O at 1.85 to 2.04 Å", "spin_on_each_atom": {"HSE06": -0.019, "DD-PBE0": -0.017, "r²SCAN": -0.019, "PBEsol": -0.014}, "spin_in_its_sphere_in_HSE06": {"s": -0.001, "p": -0.003, "d": -0.018}, "isotropic_a_MHz": {"HSE06": 2.89, "DD-PBE0": 2.73, "r²SCAN": 4.27, "PBEsol": 2.8}, "core's_part_of_a_in_HSE06_MHz": -1.0, "axial_b_MHz": {"HSE06": 0.44, "DD-PBE0": 0.42, "r²SCAN": 0.47, "PBEsol": 0.41}, "principal_values_in_HSE06_MHz": [3.76, 2.5, 2.41], "axis_of_b_in_HSE06": "0.00 0.50 0.87", "quadrupole_coupling_eQVzz/h_MHz": {"HSE06": 49.1, "DD-PBE0": 48.7, "r²SCAN": 47.7, "PBEsol": 47.8}, "η_in_HSE06": 0.14}, {"nucleus": "⁴⁷Ti", "count": 1, "place_Å": "0.00 2.99 1.83", "from_the_nearest_atom_with_the_most_spin_Å": 3.18, "neighbours": "6 O at 1.80 to 2.23 Å", "spin_on_each_atom": {"HSE06": -0.004, "DD-PBE0": -0.004, "r²SCAN": -0.005, "PBEsol": -0.004}, "spin_in_its_sphere_in_HSE06": {"p": -0.001, "d": -0.004}, "isotropic_a_MHz": {"HSE06": 1.14, "DD-PBE0": 1.06, "r²SCAN": 1.63, "PBEsol": 1.03}, "core's_part_of_a_in_HSE06_MHz": -0.21, "axial_b_MHz": {"HSE06": -0.05, "DD-PBE0": -0.05, "r²SCAN": -0.05, "PBEsol": -0.04}, "principal_values_in_HSE06_MHz": [1.19, 1.18, 1.04], "quadrupole_coupling_eQVzz/h_MHz": {"HSE06": 33.7, "DD-PBE0": 33.1, "r²SCAN": 33.1, "PBEsol": 30.9}, "η_in_HSE06": 0.64}], "agreement_between_methods": {"about": "Each is against HSE06. The overlap is 1 − Σ|s − s′|/Σ(|s| + |s′|) over all atoms, and is 1 where their spins are the same. The counts and the mean are over the shells above that have a principal value of 5 MHz or more in HSE06, and the mean is of the changes' sizes, in the principal value whose axis lies nearest to that of HSE06's largest.", "DD-PBE0": {"overlap_of_the_atoms'_spins": 0.99, "shells_with_the_same_sign_of_a": "3 of 3", "same_strongest_shell": true, "mean_change_in_the_largest_principal_value_percent": 5}, "r²SCAN": {"overlap_of_the_atoms'_spins": 0.98, "shells_with_the_same_sign_of_a": "3 of 3", "same_strongest_shell": true, "mean_change_in_the_largest_principal_value_percent": 16}, "PBEsol": {"overlap_of_the_atoms'_spins": 0.95, "shells_with_the_same_sign_of_a": "3 of 3", "same_strongest_shell": true, "mean_change_in_the_largest_principal_value_percent": 21}}, "host_crystal": {"space_group": "I4_1/amd", "primitive_cell_Å": ["-3.7775 0.0000 0.0000", "0.0000 -3.7775 0.0000", "1.8888 1.8888 4.7904"], "supercell_matrix": [[2, -1, 2], [1, -2, -2], [4, 1, 1]], "nearest_image_Å": 12.8}, "run_times": ["a rough start in PBEsol or PBEsol+U, an HSE06 relaxation, and the couplings in HSE06 and then in the three other methods, in VASP (161 atoms): 19,508 s on 16 vCPUs (AMD EPYC)."]}